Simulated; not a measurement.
{"formula": "CrTi4Se8", "space_group": "R-3m", "property": "magnetocrystalline anisotropy and orbital moments", "method": {"name": "r²SCAN with spin–orbit coupling, in the projected form, by second variation, summed by tetrahedra", "program": "dft", "known_error": "On 20 ferromagnetic metals in our tests, given their measured structures and orders, it had the measured easy direction for 16 and the anisotropy constant within a factor of two for 10, but another order can reverse its sign. r²SCAN has no unique form for spins that can tilt. On 60 random magnets with small cells, in the DFT code but with smearing, older PAW data and coarser k-meshes, the spin–orbit part in its multicollinear form, which we trust less, differed from the projected form's by a median of 21%, and had the other sign for 6. In the projected form, second variation came within 10% of self-consistent runs for 56 of the 58 of those that had both."}, "notes": ["The anisotropy is for 0 K, and includes the dipolar energy. We haven't tested the orbital moments against measurements.", "An element's sites are numbered as they come in the structure.", "The remaining notes are on the crystal's structure and ground state.", "Without a U, r²SCAN can turn an insulating sulfide or selenide with moments into a metal, as r²SCAN did GaV₄S₈ in our tests, though most such metals had no gap in HSE06 either.", "r²SCAN can give a metal moments that are too large, or that the real one lacks, and can choose the wrong order."], "caution": "The crystal's structure or ground state is in some doubt; see the notes after the results.", "values": {"anisotropy_constant_MJ_per_m3": -0.22, "anisotropy_energy_meV_per_magnetic_atom": -0.08, "easy_plane_at_right_angles_to": "c", "direction_is_clear_of_the_k_point_error": true, "field_that_turns_it_out_of_the_plane_T": 2.4, "spin_magnetisation_T": 0.23, "orbital_moments_μB": {"spins along c": {"Cr": -0.014, "Ti1": -0.011, "Ti2": -0.005, "Se1": 0.003, "Se2": 0.004}, "spins along a": {"Cr": -0.002, "Ti1": -0.015, "Ti2": -0.006, "Se1": 0.002, "Se2": 0.004}}}, "structure": {"cell": {"a": 7.179, "c": 19.136}, "sites": [["Cr", "3a", 0, 0, 0], ["Ti", "3b", 0, 0, 0.5], ["Ti", "9d", 0.5, 0, 0.5], ["Se", "6c", 0, 0, 0.2452], ["Se", "18h", 0.1674, 0.8326, 0.5807]], "relaxed_in": "r²SCAN", "starting_structure": "a calculated one from the Alexandria database"}, "ground_state": {"method": "r²SCAN", "program": "dft", "energy_above_hull_meV_per_atom": 50, "magnetic_order": "ferromagnetic"}, "notes_on_the_results": {"notes": ["Spin–orbit coupling is added to the collinear state by second variation. In r²SCAN the spin moments within atomic spheres are Cr 3.59, Ti1 0.66, Ti2 0.36, Se1 −0.04, Se2 −0.05 μB. The magnetic atoms are taken to be those of Cr, Ti1 and Ti2.", "The spins lie in the plane at right angles to c. Along c they cost 0.080 meV per magnetic atom more, so K = −0.225 MJ/m³, to within about 0.006 from the k-points and how they are summed.", "In meV per magnetic atom, the energy along a less that along c is made of −0.081 from spin–orbit coupling in second variation with smearing, +0.000 from removing the smearing and +0.002 from the dipolar fields between the atoms (without a sample's shape). Half the change in each element's spin–orbit energy is Cr +0.016, Ti −0.001, Se −0.096. That splits what two elements cause together equally between them, and would add up to the first part if second order were exact.", "Orbital moments are means over a site's atoms, projected on orthogonalised (Löwdin) atomic orbitals, in second variation, and positive where parallel to the atom's spin.", "As a magnet it has no easy axis, and so no magnetic hardness.", "The dipolar part is summed over the spin density of the run without spin–orbit coupling. It leaves out each atom's field on itself, taking an atom to be all the points that lie nearest to it. With touching spheres as the atoms, it would be +0.001 meV per magnetic atom, in place of +0.002.", "In its projected form, r²SCAN sees the spin density only along the direction that is being tested, so a tilt of the spins away from that direction has no exchange field.", "The finest k-mesh has 1,568 points. The directions' energies are summed on it by tetrahedra, which have no smearing but converge more slowly with the k-mesh. The density, the spin and orbital moments and the elements' shares have a Gaussian smearing of 0.1 eV. The PAW data and the cutoff, of 528 eV, are the defaults of the DFT code.", "The remaining notes are on the crystal's structure and ground state.", "The crystal lies 50 meV per atom above another structure of this formula, one from OQMD in space group C2/m."]}, "run_times": {"this_property": ["r²SCAN single point (13 atoms, 196 k-points, spin-polarised): 65 s on 4 vCPUs (Intel Xeon).", "NumPy and SciPy, dipolar sum over the spin density: 16 s on 4 vCPUs (Intel Xeon).", "r²SCAN single point with force-theorem magnetic anisotropy, continued from the converged state (13 atoms, 196 k-points, 1,568-point k-mesh for the non-self-consistent bands, spin-polarised): 6.8 min on 4 vCPUs (Intel Xeon).", "Together these used 33 vCPU-minutes."]}}